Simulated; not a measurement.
{"formula": "Ba3GeAs4", "space_group": "Pnma", "property": "spin–orbit splittings at the band edges", "method": {"name": "r²SCAN with spin–orbit coupling", "program": "dft", "known_error": "In our tests on 11 semiconductors with no atom heavier than tellurium, r²SCAN's split-off energies were typically 5% under the measured ones (in Carrier and Wei, arXiv:cond-mat/0403409), while its gaps are usually too narrow, and its spin splittings have had only one test against measurement (Sakano et al., arXiv:1205.3005)."}, "notes": ["The bands, and so the gap, were made self-consistent with spin–orbit coupling, with no atom moved.", "The crystal has an inversion, which with time reversal keeps every level twofold, so no band's spins are split.", "Coordinates of k are in the reciprocal axes of the conventional cell."], "caution": "The crystal's structure or ground state is in some doubt; see the notes after the results.", "values": {"r²SCAN_gap_without_the_coupling_eV": 0.86, "r²SCAN_gap_with_the_coupling_eV": 0.85, "valence_top_at": "near k = (0.45, 0.01, 0.01)", "conduction_bottom_at": "near k = (0.25, 0, 0)", "valence_spin_splitting_meV": 0, "valence_spin_splitting_coefficient_α_eV_Å": 0, "conduction_spin_splitting_meV": 0, "conduction_spin_splitting_coefficient_α_eV_Å": 0}, "structure": {"cell": {"a": 8.647, "b": 11.055, "c": 10.104}, "sites": [["Ba", "4c", 0.1603, 0.25, 0.0914], ["Ba", "8d", 0.0346, 0.5487, 0.3138], ["Ge", "4c", 0.2715, 0.25, 0.5531], ["As", "4c", 0.043, 0.25, 0.4144], ["As", "4c", 0.2071, 0.25, 0.7818], ["As", "8d", 0.1311, 0.5452, 0.9702]], "relaxed_in": "r²SCAN+rVV10", "starting_structure": "a calculated one from the Alexandria database"}, "ground_state": {"method": "r²SCAN+rVV10", "program": "dft", "energy_above_hull_meV_per_atom": 16, "magnetic_order": "none"}, "notes_on_the_results": {"notes": ["Without the coupling, neither edge is a threefold level that lies clear of the other bands, so no split-off energy is given.", "The remaining notes are on the crystal's structure and ground state.", "At its size, the gap in r²SCAN+rVV10 is typically 20 to 40% too narrow, by our tests, and can be under half the real one."]}, "run_times": {"this_property": ["r²SCAN single point (32 atoms, 12 k-points): 44 s on 4 vCPUs (Intel Xeon).", "r²SCAN single point (32 atoms, 54 k-points): 14 s on 16 vCPUs (AMD EPYC).", "r²SCAN single point with band energies, 3 runs (32 atoms, 36 k-points): from 16 s (bands at 7 k-points) to 39 s (bands at 59 k-points) on 16 vCPUs (AMD EPYC), summing to 74 s.", "r²SCAN+SOC single point with band energies (32 atoms, 16 k-points, with a search for the band edges over many further k-points): 53 s on 16 vCPUs (AMD EPYC).", "Together these used 41 vCPU-minutes."]}}